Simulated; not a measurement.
{"formula": "FeHBr4", "space_group": "Cc", "property": "relaxed structure and formation energy", "method": {"name": "r²SCAN+U+rVV10 (U = 2.5 eV on Fe)", "program": "dft", "known_error": "On molecular and organic crystals with hydrogen in our tests, none with a Hubbard U, it put 14 formation energies 0.1 eV per atom below their measured enthalpies, and made volumes 5% too small, on average. Its competing phases and elements may have used any of our builds. Put on one zero, their energies agreed within 0.13 meV per atom in nine of ten, but about one magnetic run in fifty ended in another state."}, "notes": ["A learned potential took the relaxation's first steps, and DFT finished it. No distortion of lower symmetry was looked for, except any that an order of spins or orbitals brings, so the crystal may be unstable against one.", "The hull is built from a list of measured and predicted phases of these elements, in the same method. Most of those were relaxed by a learned potential and then loosely by DFT, which in a few left the potential's cell as it was.", "The energies of the metals with a U, and of O₂, F₂ and Cl₂, each have a shift that is fitted to measured formation enthalpies.", "A label such as Br1 counts that element's sites, in the structure's order.", "The formation energy is relative to Fe's fitted energy, H₂ molecules and solid Br₂.", "Its gap is called direct or indirect in the zone of the magnetic cell, which is twice as large as the crystal's primitive cell and folds its bands.", "In our tests on five chlorides and bromides, the gap in r²SCAN with a U was up to 1.5 eV too narrow.", "r²SCAN+U+rVV10 can choose the wrong magnetic order, or give one to a crystal that really has none."], "caution": "Some of these results are doubtful; see the notes after them.", "values": {"formation_energy_eV_per_atom": -0.451, "energy_above_hull_meV_per_atom": 76, "band_gap_eV": 1.99, "gap_is_direct": true, "least_direct_gap_eV": 1.99, "density_g_per_cm3": 3.62, "volume_Å3_per_atom": 28.76, "magnetic_order": "antiferromagnetic", "kind_of_order_is_decided_in_this_method": true, "net_moment_μB_per_formula_unit": 0.0, "dimensions_of_bonding": 1, "is_polar": true, "nearest_neighbours_Å": {"H–Br": 1.63, "Fe–Br": 2.29}, "neighbours": {"Fe": "4 Br (2 at 2.29, 1 at 2.42 and 1 at 2.48 Å) [FeBr₄ tetrahedron, angles 102 to 119°]", "H": "2 Br at 1.63 and 1.80 Å (176° apart)", "Br1": "1 Fe at 2.29 Å", "Br2": "1 Fe at 2.29 Å", "Br3": "1 H at 1.63 Å and 1 Fe at 2.48 Å", "Br4": "1 H at 1.80 Å and 1 Fe at 2.42 Å"}, "lowest_mixture_of_other_formulas": [{"formula": "FeBr3", "space_group": "R-3", "share_of_atoms": 0.667, "formation_energy_eV_per_atom": -0.658, "structure_is_from": "the Materials Project"}, {"formula": "HBr", "space_group": "Cmc2_1", "share_of_atoms": 0.333, "formation_energy_eV_per_atom": -0.264, "structure_is_from": "the Materials Project"}], "energy_above_that_mixture_meV_per_atom": 76}, "structure": {"cell": {"a": 8.712, "b": 12.371, "c": 7.736, "beta": 124.12}, "sites": [["Fe", "4a", 0, 0.1323, 0], ["H", "4a", 0.0795, 0.3526, 0.2479], ["Br", "4a", 0.035, 0.2518, 0.7984], ["Br", "4a", 0.2169, -0.0006, 0.1744], ["Br", "4a", 0.1981, 0.4609, 0.2761], ["Br", "4a", 0.4574, 0.2668, 0.738]], "relaxed_in": "r²SCAN+U+rVV10 (U = 2.5 eV on Fe)", "before_relaxation": {"source": "a calculated one from the Alexandria database", "space_group": "Cc", "cell": {"a": 8.716, "b": 13.54, "c": 8.58, "beta": 118.28}, "sites": [["Fe", "4a", 0, 0.1397, 0], ["H", "4a", 0.096, 0.3306, 0.2675], ["Br", "4a", 0.0597, 0.2558, 0.8417], ["Br", "4a", 0.1857, 0.0072, 0.1027], ["Br", "4a", 0.2084, 0.4336, 0.3091], ["Br", "4a", 0.472, 0.2805, 0.7382]]}}, "notes_on_the_results": {"notes": ["The crystal's relaxation moved far from the starting structure.", "The strongest bonds, judged by their lengths, form chains, and the shortest contact between those is H–Br at 3.40 Å. Between atoms other than H it is Br–Br at 3.78 Å.", "Another structure of this formula, one from Alexandria in space group Cc too, lies 1 meV per atom above the crystal, which counts as a tie, and has nearly the same volume.", "In its magnetic order, a distortion strains the crystal by up to 0.3% and shifts atoms by up to 0.01 Å, which is averaged out in the structure that is given.", "Occupations of the d shells' natural orbitals, out of 1 for each spin, with U = 2.5 eV on Fe: Fe, majority 1.00 × 5 and minority 0.28 × 2, 0.24, 0.16, 0.10."]}, "run_times": {"relaxation_and_ground_state": ["The learned potential PET-OMat, first guess at the structure, which DFT may not use (12 atoms): 8 s on 4 vCPUs (AMD EPYC).", "r²SCAN+U+rVV10 single point, 8 runs (12 atoms): from 19 s (3×3×3 k-mesh, light settings) to 45 s (3×3×3 k-mesh, spin-polarised) on 4 vCPUs (Intel Xeon), summing to 3.7 min.", "r²SCAN+U+rVV10 single point, 13 runs (spin-polarised, light settings): from 5 s (24 atoms, 12 k-points) to 23 s (24 atoms, 24 k-points) on 16 vCPUs, summing to 2.4 min.", "r²SCAN+U+rVV10 relaxation, 5 runs (spin-polarised): from 18 s (12 atoms, 3×3×3 k-mesh, 2 steps) to 41 s (24 atoms, 54 k-points, 6 steps) on 16 vCPUs, summing to 2.6 min.", "r²SCAN+U+rVV10 single point with band energies, 2 runs (24 atoms, 54 k-points, spin-polarised): 51 s (bands at 54 k-points) and 72 s (bands at 96 k-points) on 16 vCPUs (AMD EPYC).", "Together these used 2.1 vCPU-hours."]}}